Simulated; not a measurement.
{"about": "The threshold displacement energy is the least kinetic energy that one atom of a crystal has to be given for a defect to be left behind. It decides which ions and electrons damage the crystal in plasma etching, ion implantation and electron microscopy, and it depends strongly on the direction of the kick.", "case": "S, bonded to 3 Mo, in MoS2 (2H structure), kicked in one direction (random direction 1, along [−1 0.24 0.76 0.03], 38° from pointing at a bonded neighbour)", "series": ["Displacing S, bonded to 3 Mo, in MoS2 (2H structure), as the kick's direction (indexed in hexagonal axes) changes", "Displacing an atom X, bonded to 3 A, in crystals AX2 of the 2H structure, with the kick's direction fixed (random direction 1, along [−1 0.24 0.76 0.03], 38° from pointing at a bonded neighbour), as the crystal changes"], "method": "Born–Oppenheimer molecular dynamics in r²SCAN, in VASP (plane waves to 300 eV, the PAW files Mo_pv, S, the Γ point alone, no spin, and Gaussian smearing of 0.1 eV), in a cell of 150 atoms at the lattice constants of r²SCAN+rVV10. One atom of the relaxed crystal is given the kick, and our own velocity Verlet integrator moves the atoms on VASP's forces. Friction on the half of the atoms that lie farthest from the kick stands in for the rest of the crystal. A trajectory ends once every atom is back on a site of its own element, though not necessarily its first one, or once the damage has stopped changing. What is left is then relaxed, and counts as damage if an atom is still out of place and the cell lies over 0.5 eV above the perfect one. The kick is raised in strides of 20%, or more while no atom gets far, and the first stride that leaves damage is halved. Where an atom first went over 1.8 bonds and came back, at under two thirds of the threshold, the kicks 9.5% on either side are tried too. This is the bulk crystal, in which the next layer stops an atom that would leave a monolayer.", "limits": "The nuclei are classical and start at rest, with no thermal or zero-point motion, which would blur the threshold. The electrons stay in their lowest state without spin, so excited states and doping play no part. The cell as a whole is neutral, though a vacancy and an interstitial in it can take opposite charges. Damage counts as lasting if it's still there at the end, however small the barrier to its healing, so much of it may not survive at room temperature. A stronger kick doesn't always leave more damage, and a narrow window of damage can be missed between the kicks that were tried, or below them.", "tests_of_the_method": "The cell's size, the friction and the rules for ending a trajectory were tested without DFT, on 180 thresholds in eight classical models of Si, diamond, SiC, GaN, CdTe, quartz and MgO, against longer runs in cells of about 4,000 atoms with no friction, and with the damage relaxed in both. Of the thresholds for any damage, 60% were the same and 86% within 20%, but 8% differed by over a factor of 1.5, and those for a vacancy and an interstitial did about as well. In the same models a search in steps of 9.5% found a lower window of damage in a tenth of the cases, a median 30% lower. The PAW files' errors at short range are from two free atoms' energy in r²SCAN, in VASP at 400 eV, less that with all electrons, in PySCF. Of 24 relaxed vacancy–interstitial pairs that were drawn at random (in Al2O3, AlN, GaAs, Ge, MgO, Si3N4, SiC, SiGe, SiO2), and run for 0.5 ps at about 250 K, 24 lasted. ", "lab_check": "In crystals of this sort these thresholds haven't been checked against measurements. In oxides, the same method's least thresholds for O came out 60% and 72% under two measured ones.", "crystal_in_r²SCAN": {"name": "MoS2 (2H structure)", "axes_in_which_directions_are_indexed_Å": {"a": [3.173, 0.0, 0.0], "b": [-1.587, 2.748, 0.0], "c": [0.0, 0.0, 12.435]}, "volume_per_atom_Å³": 18.07, "masses_Da": {"Mo": 95.95, "S": 32.06}, "shortest_distance_between_the_supercell's_images_Å": 15.0, "the_struck_atom's_bonds_Å": {"Mo": [2.4, 2.4, 2.4]}, "note": "The cell, and so its axes and volume, are r²SCAN+rVV10's.", "the_struck_atom's_Bader_charge": -0.61, "mean_Bader_charges": {"Mo": 1.22, "S": -0.61}}, "direction": {"name": "random direction 1, along [−1 0.24 0.76 0.03], 38° from pointing at a bonded neighbour", "unit_vector": [-0.954, -0.29, 0.071], "atoms_near_its_line": [{"element": "Mo", "ahead_Å": 1.89, "aside_Å": 1.48}, {"element": "S", "ahead_Å": 2.31, "aside_Å": 2.17}, {"element": "S", "ahead_Å": 3.03, "aside_Å": 0.95}, {"element": "Mo", "ahead_Å": 4.92, "aside_Å": 1.31}]}, "threshold_displacement_energy_in_r²SCAN": {"for_any_lasting_damage": {"eV": 18.0, "between_eV": [17.2, 18.8]}, "for_a_vacancy_and_an_interstitial": {"eV": 18.0, "between_eV": [17.2, 18.8]}, "about": "Each is the middle of the two kicks that it lies between. The second needs an empty site: one that is left over when as many sites as possible are each given an atom of their own, within 0.8 of their shortest bond, or 0.65 for an atom of another element that has a nearer site. The second is usually sought up to three times the first, or 153 eV. The first also counts switched bonds and swapped atoms, if they cost over 0.5 eV. Either counts damage among any of the crystal's elements, and not only the struck one."}, "kicks_tried_in_r²SCAN": [{"kick_eV": 6.91, "outcome": "no damage: the crystal healed", "farthest_move_of_the_struck_atom_Å": 1.18, "most_kinetic_energy_of_another_atom_eV": 1.1, "fs": 119, "steps": 36, "drift_in_energy_as_percent_of_the_kick": -0.6}, {"kick_eV": 9.95, "outcome": "no damage: the crystal healed", "farthest_move_of_the_struck_atom_Å": 2.12, "most_kinetic_energy_of_another_atom_eV": 1.4, "fs": 241, "steps": 66, "drift_in_energy_as_percent_of_the_kick": 0.0}, {"kick_eV": 11.9, "outcome": "no damage: the crystal healed", "farthest_move_of_the_struck_atom_Å": 2.76, "most_kinetic_energy_of_another_atom_eV": 1.6, "fs": 439, "steps": 108, "drift_in_energy_as_percent_of_the_kick": -1.0}, {"kick_eV": 14.3, "outcome": "no damage: the crystal healed", "farthest_move_of_the_struck_atom_Å": 3.2, "most_kinetic_energy_of_another_atom_eV": 1.9, "fs": 450, "steps": 114, "drift_in_energy_as_percent_of_the_kick": -0.5}, {"kick_eV": 17.2, "outcome": "no damage: the crystal healed", "farthest_move_of_the_struck_atom_Å": 3.6, "most_kinetic_energy_of_another_atom_eV": 2.1, "fs": 449, "steps": 122, "drift_in_energy_as_percent_of_the_kick": -0.7}, {"kick_eV": 18.8, "outcome": "damage (empty sites: 1 S; atoms between sites or sharing one: 1 S)", "farthest_move_of_the_struck_atom_Å": 5.63, "most_kinetic_energy_of_another_atom_eV": 2.2, "stored_energy_eV": 6.01, "fs": 602, "steps": 148, "drift_in_energy_as_percent_of_the_kick": -0.6}, {"kick_eV": 20.6, "outcome": "damage (empty sites: 1 S; atoms between sites or sharing one: 2 S)", "farthest_move_of_the_struck_atom_Å": 4.73, "most_kinetic_energy_of_another_atom_eV": 2.6, "stored_energy_eV": 6.62, "fs": 464, "steps": 123, "drift_in_energy_as_percent_of_the_kick": -0.8}], "course_of_the_weakest_damaging_kick_in_r²SCAN": {"kick_eV": 18.8, "columns": ["fs", "the struck atom's distance from its site, Å", "its kinetic energy, eV", "the cell's potential energy, eV"], "rows": [[4.27, 0.45, 17.34, 1.45], [5.37, 0.56, 16.43, 2.34], [7.67, 0.78, 13.99, 4.71], [11.56, 1.1, 10.02, 8.12], [17.62, 1.5, 8.53, 7.95], [27.36, 2.02, 7.23, 7.7], [39.61, 2.64, 6.39, 9.38], [58.82, 3.42, 1.38, 14.12], [91.04, 3.87, 0.35, 13.64], [134.41, 3.69, 1.47, 11.19], [200.41, 4.2, 0.31, 13.41], [295.38, 5.25, 0.22, 11.56], [442.89, 5.55, 0.07, 11.59]], "highest_potential_energy": {"eV": 14.94, "as_percent_of_the_kick": 79, "fs": 67.2, "the_struck_atom's_distance_from_its_site_Å": 3.62}, "most_kinetic_energy_of_another_atom": {"element": "Mo", "eV": 2.21, "fs": 20.8}, "closest_approaches_Å": {"Mo–Mo": 2.72, "Mo–S": 1.78, "S–S": 1.64}, "error_of_the_PAW_files_for_two_free_atoms_that_close_as_percent_of_the_kick": {"Mo–S": -0.2, "S–S": -1.0}}, "what_it_leaves_in_r²SCAN": {"kick_eV": 18.8, "the_struck_atom_ends": "between sites, 5.0 Å from its start", "empty_sites": [{"element": "S", "from_the_struck_atom's_site_Å": 0.0}], "atoms_out_of_place": 1, "those_atoms": [{"atom": "the struck S (number 2)", "moved_Å": 5.05, "nearest_site": "S", "from_that_site_Å": 1.38, "from_the_nearest_empty_site_or_its_periodic_image_Å": 5.05, "neighbours_Å": [["S", 1.87]]}], "atoms_that_took_a_like_atom's_site": 0, "stored_energy_eV": 6.01, "stored_as_percent_of_the_kick": 32}, "energies_by_method": {"about": "Single points in VASP, without spin, on the r²SCAN structures from the kick of 18.8 eV, each less the perfect cell's energy in the same method. They show how far the methods agree on the energies behind the threshold, and aren't thresholds themselves.", "potential_energy_of_its_highest_frame": {"r²SCAN": {"eV": 14.94}, "PBEsol": {"eV": 13.79, "percent_over_r²SCAN": -7.7}, "RPBE": {"eV": 14.19, "percent_over_r²SCAN": -5.0}, "HSE06": {"eV": 15.5, "percent_over_r²SCAN": 3.7}, "with_other_settings": {"r²SCAN on four k-points": {"eV": 14.94, "percent_over_r²SCAN": 0.0}, "r²SCAN at 500 eV, with the PAW files Mo_sv_GW, S_h": {"eV": 14.96, "percent_over_r²SCAN": 0.1}}, "the_methods_agree_on_its_sign": true}, "energy_stored_in_the_relaxed_damage": {"r²SCAN": {"eV": 6.01}, "PBEsol": {"eV": 5.56, "percent_over_r²SCAN": -7.5}, "RPBE": {"eV": 5.84, "percent_over_r²SCAN": -2.7}, "HSE06": {"eV": 6.06, "percent_over_r²SCAN": 0.9}, "with_other_settings": {"r²SCAN on four k-points": {"eV": 6.0, "percent_over_r²SCAN": -0.1}, "r²SCAN at 500 eV, with the PAW files Mo_sv_GW, S_h": {"eV": 6.02, "percent_over_r²SCAN": 0.2}}, "the_methods_agree_on_its_sign": true}, "spin": "In r²SCAN, a start from parallel moments on the atoms around the damage finds no lower state with spin."}, "projectiles_from_r²SCAN's_threshold_for_any_damage": {"about": "The least energy with which each could hand a free atom of this element 18.0 eV, in one head-on collision. These aren't a real ion's thresholds: it loses energy on its way in and pushes on several atoms at once, but in a compound can hand on more by way of another element's atom.", "ions_eV": {"H": 152.0, "He": 45.6, "B": 23.9, "F": 19.3, "Ar": 18.2, "As": 21.4, "Xe": 28.5}, "electron_keV": 217.0}, "structures": {"about": "Lengths are in Å, positions are Cartesian, and atoms are counted from 0.", "primitive_cell": {"symbols": ["Mo", "Mo", "S", "S", "S", "S"], "cell": [[3.1732, 0.0, 0.0], [-1.5866, 2.7481, 0.0], [0.0, 0.0, 12.4355]], "positions": [[0.0, 1.832, 3.1089], [1.5866, 0.916, 9.3266], [0.0, 1.832, 7.7709], [1.5866, 0.916, 4.6646], [1.5866, 0.916, 1.5531], [0.0, 1.832, 10.8823]]}, "struck_atom_of_the_primitive_cell": 2, "supercell_in_primitive_vectors": [[3, 2, -1], [2, 3, 1], [5, 0, 0]], "struck_atom_of_the_supercell": {"number": 2, "starts_at": [0.0, 1.832, 7.773]}, "supercell_after_the_kick_of_18.8_eV": {"symbols": ["Mo", "Mo", "S", "S", "S", "S", "Mo", "Mo", "S", "S", "S", "S", "Mo", "Mo", "S", "S", "S", "S", "Mo", "Mo", "S", "S", "S", "S", "Mo", "Mo", "S", "S", "S", "S", "Mo", "Mo", "S", "S", "S", "S", "Mo", "Mo", "S", "S", "S", "S", "Mo", "Mo", "S", "S", "S", "S", "Mo", "Mo", "S", "S", "S", "S", "Mo", "Mo", "S", "S", "S", "S", "Mo", "Mo", "S", "S", "S", "S", "Mo", "Mo", "S", "S", "S", "S", "Mo", "Mo", "S", "S", "S", "S", "Mo", "Mo", "S", "S", "S", "S", "Mo", "Mo", "S", "S", "S", "S", "Mo", "Mo", "S", "S", "S", "S", "Mo", "Mo", "S", "S", "S", "S", "Mo", "Mo", "S", "S", "S", "S", "Mo", "Mo", "S", "S", "S", "S", "Mo", "Mo", "S", "S", "S", "S", "Mo", "Mo", "S", "S", "S", "S", "Mo", "Mo", "S", "S", "S", "S", "Mo", "Mo", "S", "S", "S", "S", "Mo", "Mo", "S", "S", "S", "S", "Mo", "Mo", "S", "S", "S", "S"], "cell": [[6.3464, 5.4961, -12.4355], [1.5866, 8.2442, 12.4355], [15.8659, 0.0, 0.0]], "positions": [[0.01, 1.83, 3.03], [1.54, 0.95, 9.41], [-4.67, 1.01, 6.04], [1.56, 0.93, 4.64], [1.62, 0.91, 1.53], [0.04, 1.84, 11.01], [3.17, 1.83, 3.1], [4.74, 0.91, 9.35], [3.09, 1.83, 7.82], [4.78, 0.92, 4.64], [4.73, 0.91, 1.53], [3.15, 1.81, 10.93], [1.59, 4.58, 3.1], [3.15, 3.64, 9.37], [1.54, 4.49, 7.82], [3.17, 3.66, 4.66], [3.18, 3.67, 1.55], [1.57, 4.58, 10.92], [6.34, 1.83, 3.05], [7.91, 0.91, 9.44], [6.35, 1.83, 7.83], [7.99, 0.94, 4.53], [7.84, 0.9, 1.41], [6.3, 1.83, 10.94], [4.76, 4.58, 3.1], [6.34, 3.66, 9.38], [4.75, 4.55, 7.81], [6.37, 3.65, 4.62], [6.32, 3.68, 1.52], [4.74, 4.58, 10.91], [3.17, 7.33, 3.11], [4.75, 6.4, 9.34], [3.17, 7.32, 7.78], [4.76, 6.41, 4.66], [4.76, 6.41, 1.56], [3.16, 7.31, 10.89], [9.46, 1.87, 2.86], [11.12, 0.91, 9.47], [9.49, 1.85, 7.96], [11.12, 0.93, 4.17], [11.1, 0.91, 1.32], [9.5, 1.83, 11.0], [7.93, 4.59, 3.05], [9.52, 3.67, 9.45], [7.95, 4.56, 7.84], [9.54, 3.61, 4.53], [9.49, 3.75, 1.41], [7.9, 4.6, 10.94], [6.35, 7.33, 3.11], [7.93, 6.41, 9.36], [6.35, 7.32, 7.79], [7.94, 6.39, 4.64], [7.92, 6.44, 1.54], [6.34, 7.33, 10.9], [4.77, 10.08, 3.05], [6.35, 9.16, 9.35], [4.76, 10.11, 7.82], [6.33, 9.18, 4.65], [6.37, 9.14, 1.54], [4.77, 10.04, 10.93], [12.76, 1.87, 2.84], [14.34, 0.93, 9.5], [12.82, 1.84, 7.99], [14.23, 0.94, 4.51], [14.37, 0.89, 1.4], [12.72, 1.82, 11.04], [11.11, 4.58, 3.0], [12.73, 3.66, 9.47], [11.13, 4.53, 7.87], [12.69, 3.61, 4.51], [12.72, 3.76, 1.4], [11.11, 4.61, 10.97], [9.52, 7.33, 3.1], [11.11, 6.4, 9.36], [9.52, 7.31, 7.79], [11.11, 6.37, 4.62], [11.1, 6.46, 1.52], [9.52, 7.34, 10.89], [7.94, 10.08, 3.1], [9.52, 9.16, 9.33], [7.92, 10.11, 7.8], [9.51, 9.16, 4.66], [9.53, 9.17, 1.56], [7.94, 10.07, 10.89], [6.35, 12.83, 3.0], [7.94, 11.94, 9.38], [6.37, 12.91, 7.88], [7.9, 11.94, 4.62], [7.97, 11.89, 1.52], [6.37, 12.82, 10.99], [14.28, 4.59, 3.03], [15.87, 3.6, 9.43], [14.3, 4.49, 7.85], [15.84, 3.65, 4.61], [15.9, 3.68, 1.51], [14.34, 4.6, 10.96], [12.69, 7.33, 3.09], [14.29, 6.39, 9.35], [12.69, 7.29, 7.79], [14.27, 6.39, 4.64], [14.29, 6.45, 1.53], [12.71, 7.34, 10.88], [11.11, 10.08, 3.12], [12.69, 9.15, 9.32], [11.1, 10.08, 7.76], [12.7, 9.16, 4.66], [12.68, 9.17, 1.56], [11.1, 10.08, 10.86], [9.52, 12.83, 3.09], [11.1, 11.92, 9.32], [9.46, 12.9, 7.81], [11.1, 11.92, 4.66], [11.11, 11.9, 1.55], [9.54, 12.84, 10.92], [15.86, 7.33, 3.1], [17.45, 6.39, 9.33], [15.86, 7.31, 7.78], [17.45, 6.41, 4.66], [17.46, 6.42, 1.56], [15.87, 7.32, 10.88], [14.28, 10.08, 3.1], [15.87, 9.15, 9.33], [14.28, 10.08, 7.78], [15.88, 9.18, 4.64], [15.85, 9.15, 1.54], [14.27, 10.06, 10.88], [12.69, 12.83, 3.1], [14.27, 11.9, 9.35], [12.69, 12.84, 7.78], [14.32, 11.93, 4.62], [14.24, 11.89, 1.52], [12.67, 12.81, 10.88], [17.44, 10.08, 3.05], [19.04, 9.15, 9.35], [17.46, 10.09, 7.81], [19.04, 9.19, 4.63], [19.04, 9.13, 1.53], [17.44, 10.03, 10.92], [15.87, 12.83, 3.01], [17.45, 11.89, 9.42], [15.89, 12.84, 7.84], [17.49, 11.95, 4.54], [17.39, 11.85, 1.42], [15.83, 12.79, 10.95], [19.04, 12.76, 2.87], [20.64, 11.9, 9.43], [19.05, 12.79, 7.94], [20.59, 11.95, 4.53], [20.69, 11.84, 1.42], [19.04, 12.79, 10.99]]}}, "run_times": ["r²SCAN+rVV10 relaxation of the crystal's own cell in VASP (6 atoms): 153 s on 16 vCPUs (AMD EPYC).", "r²SCAN relaxation in VASP (150 atoms): 508 s on 32 vCPUs (AMD EPYC).", "a leg of a r²SCAN trajectory in VASP, 15 runs (150 atoms): 650 to 3,696 s each on 32 vCPUs (AMD EPYC, Intel Xeon).", "r²SCAN relaxation after a trajectory, in VASP, 2 runs (150 atoms): 462 to 483 s each on 32 vCPUs (AMD EPYC).", "single points in VASP (r²SCAN, PBEsol, RPBE), 3 runs (150 atoms): 299 to 395 s each on 32 vCPUs (AMD EPYC, Intel Xeon).", "single point in VASP (r²SCAN), 7 runs (150 atoms): 296 to 906 s each on 32 vCPUs (AMD EPYC, Intel Xeon).", "single points in VASP (r²SCAN, HSE06), 3 runs (150 atoms): 2,240 to 3,396 s each on 32 vCPUs (AMD EPYC).", "r²SCAN single point in VASP, with Bader's charges by critic2 (150 atoms): 210 s on 32 vCPUs (AMD EPYC)."]}